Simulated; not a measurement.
{"formula": "Mg2CrWO6", "space_group": "P1", "property": "Bader charges", "method": {"name": "r²SCAN+U (U = 1 eV on Cr and 3 eV on W), with Bader's analysis of the density", "program": "our DFT code", "known_error": "In our tests on over 100 crystals, our DFT code's and VASP's mean charges of an element differed by 0.01 e in the median, and by about 0.3 e at most, in perchlorates, where our DFT code's match a calculation with all the electrons."}, "notes": ["Sites are numbered by element in the order of the structure's list, and are given only where an element's atoms differ by 0.05 e or more.", "A Bader charge is not an oxidation state: in a salt it's usually smaller, and in an alloy it also counts how the atoms share the space.", "Our own script averages the atoms' charges, and gives any maximum of the density on a bond between two like atoms of a non-metal or metalloid to those atoms.", "The values leave out spin–orbit coupling.", "The remaining notes are on the crystal's structure and ground state.", "The gap in r²SCAN+U may be too narrow, but a U on Mo or W can also open a gap in a crystal that is really a metal.", "The magnetic orders were compared without spin–orbit coupling, which is strong on W, and can change which is lowest.", "r²SCAN+U can choose the wrong magnetic order, or give one to a crystal that really has none.", "With a U, an order of the d orbitals can distort a crystal far more than it really does."], "caution": "The crystal's structure or ground state is in some doubt; see the notes after the results.", "values": {"mean_charges_e": {"Mg": 1.76, "Cr": 1.89, "W": 2.88, "O": -1.38}, "charges_of_unlike_sites_e": {"O1": -1.38, "O2": -1.38, "O3": -1.4, "O4": -1.34, "O5": -1.4, "O6": -1.39}, "mean_basin_volumes_Å3": {"Mg": 4.7, "Cr": 7.8, "W": 9.6, "O": 12.8}}, "structure": {"cell": {"a": 5.072, "b": 5.123, "c": 5.424, "alpha": 62.14, "beta": 62.71, "gamma": 60.4}, "sites": [["Mg", "1a", 0, 0, 0], ["Mg", "1a", 0.4967, 0.5067, 0.5056], ["Cr", "1a", 0.7886, 0.8001, 0.623], ["W", "1a", 0.2874, 0.3006, 0.1241], ["O", "1a", 0.0689, 0.4156, 0.8451], ["O", "1a", 0.1731, 0.9177, 0.3384], ["O", "1a", 0.4036, 0.6849, 0.8377], ["O", "1a", 0.5516, 0.1864, 0.3415], ["O", "1a", 0.6727, 0.0846, 0.8344], ["O", "1a", 0.9048, 0.5843, 0.333]], "relaxed_in": "r²SCAN+U (U = 1 eV on Cr and 3 eV on W)", "starting_structure": "a calculated one from the Materials Project"}, "ground_state": {"method": "r²SCAN+U", "program": "our DFT code", "energy_above_hull_meV_per_atom": 82, "magnetic_order": "antiferromagnetic"}, "notes_on_the_results": {"notes": ["The remaining notes are on the crystal's structure and ground state.", "The crystal's relaxation began in space group R3 with 10 atoms in the primitive cell, and didn't keep that symmetry.", "Learned potentials relaxed some other structures of this formula and put them higher, and DFT didn't calculate them, so one may still be lower.", "The lowest calculated mixture of competing phases rests on the fitted energy of W, with which that metal's compounds are usually off by 0.1 eV for each of its atoms, and seldom by over 0.3. Alloys and other metal-rich compounds of W are left out in r²SCAN+U, and one of them might lower the mixture."]}, "run_times": {"this_property": ["Our DFT code, r²SCAN+U single point with Bader charges (20 atoms, 192 k-points, spin-polarised): 62 s on 16 vCPUs (AMD EPYC)."]}}